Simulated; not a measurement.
{"step": "CH2NH* → CH2* + NH*", "face": "β-Mo₂N(001)", "about": "Part of a network of reactions for the thermal atomic layer deposition of Mo2N on itself. The slab was cut from the crystal at rev-vdW-DF2's lattice (a = 4.244, c = 7.987 Å), and is 10.3 Å thick, with its lowest 67% of atoms held and Mo and N outermost. In rev-vdW-DF2 it had the lowest surface energy of 12 endings with the film's own formula, of 8 low-index faces that aren't polar, each in its smallest cell. In rev-vdW-DF2's tests of this slab with Cl, CO and an adatom, a finer k-mesh than the energies' moved an energy of adsorption by up to 0.03 eV (1.3%), a wider cell (where the site was the same) by 0.01 eV (0.4%), and more held layers by 0.01 eV (0.6%), where the percentages are of those energies' mean size. In rev-vdW-DF2 3.5% of the bulk crystal's phonon modes are imaginary, down to 125i cm⁻¹, so it may distort, though this slab didn't. By that functional's static energies this ending would take up more N wherever the film is stable, so a lone fragment here binds to a face that would probably be partly covered. Vibrations are taken on a rigid slab, so by the reduced mass the stretch of a bond to one of its N, other than H's, can be a quarter or more too low. The film is taken to be this form of the crystal, though it may grow in another, or be amorphous.", "method": "Plane-wave PAW DFT in our DFT code. rev-vdW-DF2 made the structures and vibrations, from starts that learned potentials proposed, and r²SCAN+rVV10, optB88-vdW and RPBE are single points on those structures. optB88-vdW is close kin to rev-vdW-DF2, so their agreement shows little, and RPBE has no dispersion, so it binds large fragments too weakly. A star marks what is adsorbed. Each fragment is alone in its cell on a clean face, where a film that grows is crowded and rough. Energies are electronic, with no zero-point energy unless they say so. The slab is Mo72N36, with its lowest 72 atoms held, in a cell of 1.08 nm² by 25 Å, with a dipole correction. Its k-mesh is 2×2 shifted for structures and 3×3 shifted for energies, which are extrapolated from a Gaussian smearing of 0.2 eV. Each energy had a search for lower electronic states. rev-vdW-DF2's also tested for a magnet, and the other methods have spin only where it found one. Wavenumbers are with the slab held still, so by the reduced mass the stretch of a bond to one of its atoms is too low, by up to about half where that atom is much the lighter. Reactants and products are each at their lowest found, and apart, from runs that aren't among those timed here. Free molecules and solids were relaxed in rev-vdW-DF2 too, in cells and meshes of their own, and each method has one cutoff for them and the slab. Atoms count as bonded within 1.22 times the sum of their covalent radii plus 0.1 Å, and hollows of different stacking aren't told apart.", "search": "The learned potential PET-MAD began 18 scans and 40 guesses with the bonds half made, and refined the lowest, which it also tried at 24 other places. Another learned potential climbed from 32 copies of the lowest tops. DFT tried 3 of the lowest paths, and a lower one may exist. Moves between sites and conformers are taken to be faster than the step. One calculator jumped between all these structures, which is the likely cause of any warning on its trajectory's energy.", "known_errors": ["Against 15 barriers of small molecules on Ru, Rh, Ir and NiAl, derived from measurements (three are those of functionals that match molecular beams, one of them RPBE), the mean absolute error was 0.41 eV (46% of the mean size) in rev-vdW-DF2, 0.50 (55%) in r²SCAN+rVV10, 0.35 (39%) in optB88-vdW and 0.16 (18%) in RPBE. On average rev-vdW-DF2 put the 7 from the gas 0.56 eV (77%) too low, the 5 splittings on the surface 0.29 eV (31%) too low and the 3 recombinations 0.28 eV (22%) too high. In rev-vdW-DF2, 29 differences between them of over 0.2 eV (0.87 on average) were 58% off, and 86% had the right sign. So rev-vdW-DF2 missed our pass mark (0.2 eV and 25%, with differences under 50% off and 85% right in sign). RPBE met it. Trends between faces are barely tested. No measured case had a halogen, a precursor or a large ligand, or was on Mo or a silicide.", "A random 162 steps were searched again on PET-MAD alone, about three times as hard and from another seed. In rev-vdW-DF2 its top was over 0.1 eV lower (about 14% of a typical barrier) in 24, and that much higher in 11. Only 10 of the lower ones were converged saddles that lead to the products, and those were at most 0.5 eV lower.", "As a test of the program alone, VASP made r²SCAN+rVV10 single points on the same structures for 1099 steps of smaller fragments without spin. Its barriers differed from our DFT code's by a mean 0.004 eV (0.6% of their mean size), and by at most 0.03."], "outcome": "The top is a saddle that was converged on DFT's forces, with a negative curvature along its mode. DFT relaxations from its two sides gave the structures before and after it. Those could stop at 0.05 eV/Å, so either may be a shelf and no true minimum.", "top_above_the_reactants_eV": {"rev-vdW-DF2": 1.61, "r²SCAN+rVV10": 1.7, "optB88-vdW": 1.55, "RPBE": 1.53, "range": "0.17 eV, 11% of their mean size (0.15 eV without RPBE)"}, "top_above_the_free_molecule_eV": {"rev-vdW-DF2": -0.92, "r²SCAN+rVV10": -1.01, "optB88-vdW": -0.9, "RPBE": 0.04, "range": "1.05 eV, 146% of their mean size (0.11 eV without RPBE)", "signs": "differ, but only by RPBE's"}, "reaction_energy_eV": {"rev-vdW-DF2": -0.31, "r²SCAN+rVV10": -0.25, "optB88-vdW": -0.28, "RPBE": -0.25, "range": "0.06 eV, 22% of their mean size (0.06 eV without RPBE)", "signs": "agree"}, "rates": {"about": "By transition-state theory, at kT/h over the highest in free energy of the top and the two sides, with no tunnelling, diffusion or count of equivalent paths. Where two fragments meet, a constant is per site, and is to be multiplied by both coverages. The adsorbate's atoms vibrate harmonically on a rigid slab, with imaginary modes and those under 50 cm⁻¹ raised to that, which understates the entropy of what is loosely bound.", "°C": [200, 300, 400], "forward": {"rev-vdW-DF2_zero_point_change_to_the_top_eV": -0.06, "rev-vdW-DF2_prefactor_over_the_top_at_300_°C_per_s": "1.7e+13", "log10_rate_constant_per_s": {"rev-vdW-DF2": [-3.3, -0.4, 1.7], "r²SCAN+rVV10": [-4.3, -1.2, 1.0], "optB88-vdW": [-2.7, 0.2, 2.2], "RPBE": [-2.4, 0.4, 2.4], "range": [1.9, 1.6, 1.4], "range_without_RPBE": [1.6, 1.4, 1.2]}}, "backward": {"rev-vdW-DF2_zero_point_change_to_the_top_eV": 0.08, "rev-vdW-DF2_prefactor_over_the_top_at_300_°C_per_s": "7.3e+12", "log10_rate_constant_per_s": {"rev-vdW-DF2": [-8.4, -4.7, -2.0], "r²SCAN+rVV10": [-8.8, -5.0, -2.4], "optB88-vdW": [-7.4, -3.9, -1.4], "RPBE": [-6.8, -3.4, -1.0], "range": [2.0, 1.6, 1.4], "range_without_RPBE": [1.4, 1.1, 1.0]}}, "from_the_gas": {"about": "Of an ideal gas that is trapped at every collision, and then either leaves or takes this step, on 15 sites a nm².", "collisions_per_site_and_s_at_10_Pa": [15000.0, 14000.0, 13000.0], "log10_chance_per_collision": {"rev-vdW-DF2": [0.0, 0.0, 0.0], "r²SCAN+rVV10": [0.0, 0.0, 0.0], "optB88-vdW": [0.0, 0.0, 0.0], "RPBE": [-4.6, -4.5, -4.4], "range": [4.6, 4.5, 4.4], "range_without_RPBE": [0.0, 0.0, 0.0]}}}, "in_rev-vdW-DF2": {"apart": {"CH2NH*": "C to 2 Mo; H to 1 Mo; N to 2 Mo", "CH2*": "C to 4 Mo; H to 1 Mo", "NH*": "N to 4 Mo"}, "along_the_path": {"before": {"eV_against_the_top_on_the_structures_mesh": -1.58, "parting_C1–N4_Å": 1.44, "bonded": "C to 2 Mo; H to 1 Mo; N to 2 Mo"}, "top": {"eV_against_the_top_on_the_structures_mesh": 0.0, "parting_C1–N4_Å": 1.95, "bonded": "C to 1 Mo; N to 4 Mo"}, "after": {"eV_against_the_top_on_the_structures_mesh": -1.6, "parting_C1–N4_Å": 3.8, "bonded": "C to 3 Mo; N to 4 Mo"}}, "at_the_top": {"bonds_to_the_slab_Å": {"C1–Mo(s)": [2.05], "N4–Mo(s)": [2.22, 2.29, 2.29, 2.65]}, "own_bonds_Å": {"C1–H2": 1.1, "C1–H3": 1.1, "N4–H5": 1.03}, "bader_charge_e": -0.99, "bader_charges_e": {"C1": -0.26, "H2": 0.03, "H3": 0.03, "N4": -1.15, "H5": 0.37}, "work_function_eV": {"clean": 4.15, "with_it": 3.83}, "d_band_centre_of_the_bonded_atoms_when_clean_eV": -0.3, "largest_move_of_a_slab_atom_Å": 0.19, "wavenumbers_cm-1": "453i 197 203 305 411 562 603 639 783 824 941 1324 2970 3069 3297", "structure_Å": "C1 0.00 0.00 1.83; H2 -0.67 0.63 2.43; H3 0.63 -0.67 2.42; N4 -1.24 -1.23 0.95; H5 -1.47 -1.45 1.94; Mo(s) 0.10 0.11 -0.21; Mo(s) -2.88 -2.85 -0.35; Mo(s) -2.78 -0.02 -0.24; Mo(s) -0.05 -2.77 -0.24"}}, "notes": ["No barrier was sought between the gas and its adsorbed state."], "run_times": ["a search for a fragment's poses with the learned potential PET-MAD (113 atoms): 271 s on 16 vCPUs (AMD EPYC).", "a search for a step's saddles with the learned potential PET-MAD (113 atoms): 826 s on 16 vCPUs (AMD EPYC).", "rev-vdW-DF2 search for a saddle and its ends in our DFT code, with the learned potential PET-MAD choosing the steps (113 atoms): 4,464 s on 16 vCPUs (Intel Xeon).", "rev-vdW-DF2 relaxation of a slab in our DFT code (108 atoms): 56 s on 16 vCPUs (AMD EPYC).", "rev-vdW-DF2 single point on a slab in our DFT code, with a search for lower electronic states, 3 runs (108 to 113 atoms): 35 to 751 s each on 16 vCPUs (AMD EPYC, Intel Xeon).", "r²SCAN+rVV10 single point on a slab in our DFT code, with a search for lower electronic states, 2 runs (108 to 113 atoms): 197 to 332 s each on 16 vCPUs (AMD EPYC, Intel Xeon).", "optB88-vdW single point on a slab in our DFT code, with a search for lower electronic states, 2 runs (108 to 113 atoms): 80 to 247 s each on 16 vCPUs (AMD EPYC, Intel Xeon).", "RPBE single point on a slab in our DFT code, with a search for lower electronic states, 2 runs (108 to 113 atoms): 67 to 180 s each on 16 vCPUs (AMD EPYC, Intel Xeon).", "searches for saddles and their ends with a learned potential, and not DFT (113 atoms): 22 s on one shared H100.", "rev-vdW-DF2 force constants of an adsorbate by finite differences in our DFT code (113 atoms): 540 s on 16 vCPUs (AMD EPYC)."]}